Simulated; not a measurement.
{"formula": "ScPt", "space_group": "Pm-3m", "property": "surface energy and work function", "of": {"face": "(1 0 0)", "termination": "half a plane of Pt, with Sc at 1.64 Å beneath it as cut"}, "method": {"name": "r²SCAN on a slab", "program": "dft", "known_error": "In our r²SCAN tests, work functions were 0.2 eV too low on average and up to 0.7 (37 faces of 16 crystals), and five elements' mean surface energies within 21% of measurement; compounds' are untested."}, "notes": ["The surface stress is rough: in our test on one face of a metal, it went from 0.8 to 1.9 N/m with the mesh and the thickness.", "The cut leaves half of one plane on each side, and a face that ends in a whole plane can have very different values.", "The cut breaks 37.1 Sc–Pt (2.84 Å), 27.8 Pt–Pt (3.28 Å) and 9.3 Sc–Sc (3.28 Å) bonds per nm², for the two new faces together.", "The slab is bare and stoichiometric. A learned potential (PET-OMat) chose its cut and starting positions, from which r²SCAN relaxed it. A reconstruction may have been missed, and no other thickness was tried.", "The values leave out spin–orbit coupling.", "The remaining notes are on the crystal's structure and ground state.", "A real form can lie above another if it is made at high pressure or temperature. DFT can also misrank two forms, as r²SCAN puts rutile above anatase, and hcp Co above bcc."], "caution": "The crystal's structure or ground state is in some doubt; see the notes after the results.", "structure": {"cell": {"a": 3.285}, "sites": [["Sc", "1a", 0, 0, 0], ["Pt", "1b", 0.5, 0.5, 0.5]], "relaxed_in": "r²SCAN", "starting_structure": "a measured one from the Crystallography Open Database", "slab": {"atoms": 20, "thickness_A": 16.4, "surface_cell": {"a": 4.65, "b": 4.65, "gamma": 90.0}}}, "values": {"surface_energy_J_per_m2": 1.66, "work_function_eV": 4.32, "tensile_surface_stress_averaged_over_directions_N_per_m": 1.4, "outer_atoms_move_out_from_slab_middle_A": {"Pt": -0.26}}, "ground_state": {"method": "r²SCAN", "program": "dft", "energy_above_hull_meV_per_atom": 15, "magnetic_order": "none"}, "notes_on_the_results": {"notes": ["Another cut of this face gives 1.93 J/m², as the mean of its two sides.", "The remaining notes are on the crystal's structure and ground state.", "The crystal lies 15 meV per atom above another structure of this formula, one from OQMD in space group Cmcm."]}, "run_times": {"this_property": ["The learned potential PET-OMat, first guess at the structure, which DFT may not use (2 atoms): 11 s on 4 vCPUs (AMD EPYC).", "The learned potential PET-OMat, screening and relaxations of candidate slabs, 3 runs (at most 112 atoms): from 20 s (1 face) to 50 s (7 faces) on 16 vCPUs (AMD EPYC), summing to 95 s.", "r²SCAN relaxation in a fixed cell, 6 runs (cell with vacuum): from 13 s (10 atoms, 121 k-points, 4 steps) to 50 s (32 atoms, 40 k-points, 5 steps) on 16 vCPUs (AMD EPYC), summing to 2.7 min.", "r²SCAN single point, 4 runs (cell with vacuum): from 21 s (14 atoms, 204 k-points) to 49 s (32 atoms, 84 k-points) on 16 vCPUs (AMD EPYC), summing to 2.2 min.", "r²SCAN single point, 7 runs: from 11 s (2 atoms, 5,780 k-points) to 52 s (4 atoms, 2,940 k-points) on 4 vCPUs (AMD EPYC), summing to 3.4 min.", "Together these used 2.0 vCPU-hours.", "These runs were for 6 cuts of its faces together."]}}